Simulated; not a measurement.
{"formula": "La2Rh3PtSi4", "space_group": "P-4m2", "property": "Bader charges", "method": {"name": "r²SCAN, with Bader's analysis of the density", "program": "our DFT code", "known_error": "In our tests on over 100 crystals, our DFT code's and VASP's mean charges of an element differed by 0.01 e in the median, and by about 0.3 e at most, in perchlorates, where our DFT code's match a calculation with all the electrons."}, "notes": ["Sites are numbered by element in the order of the structure's list, and are given only where an element's atoms differ by 0.05 e or more.", "A Bader charge is not an oxidation state: in a salt it's usually smaller, and in an alloy it also counts how the atoms share the space.", "Our own script averages the atoms' charges, and gives any maximum of the density on a bond between two like atoms of a non-metal or metalloid to those atoms.", "Electrons between the atoms, as in an electride, count as an atom's unless the density has a maximum there.", "The values leave out spin–orbit coupling."], "structure": {"cell": {"a": 4.185, "c": 10.096}, "sites": [["La", "2g", 0, 0.5, 0.2597], ["Rh", "1a", 0, 0, 0], ["Rh", "2g", 0, 0.5, 0.6245], ["Pt", "1b", 0.5, 0.5, 0], ["Si", "1c", 0.5, 0.5, 0.5], ["Si", "1d", 0, 0, 0.5], ["Si", "2g", 0, 0.5, 0.8675]], "relaxed_in": "r²SCAN", "starting_structure": "a calculated one from the Alexandria database"}, "values": {"mean_charges_e": {"La": 1.58, "Rh": -1.15, "Pt": -1.3, "Si": 0.39}, "charges_of_unlike_sites_e": {"Rh1": -0.71, "Rh2": -1.36}, "mean_basin_volumes_Å3": {"La": 19.8, "Rh": 20.0, "Pt": 22.2, "Si": 13.8}}, "ground_state": {"method": "r²SCAN", "program": "our DFT code", "energy_above_hull_meV_per_atom": 64, "magnetic_order": "none"}, "run_times": {"this_property": ["Our DFT code, r²SCAN single point with Bader charges (10 atoms, 486 k-points): 27 s on 4 vCPUs (AMD EPYC)."]}}